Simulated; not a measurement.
{"formula": "Ti2O3", "space_group": "Immm", "property": "surface energy and band edges", "of": {"face": "(1 0 1)", "termination": "Ti, with O at 0.14 Å beneath it as cut"}, "method": {"name": "r²SCAN+U (U = 1.4 eV on Ti) on a slab", "program": "dft", "known_error": "Magnets with a gap are untested, and on ten faces of other crystals ionisation energies were on average 0.8 eV too low in r²SCAN and 0.4 eV off in HSE06, and up to 1.7 and 1.1 too low. No slab in those tests had a U."}, "notes": ["The slab was started in the crystal's magnetic order, and no other was tried at the face.", "The band edges are the crystal's own, and leave out the face's states in the gap.", "The moments are sizes, for each element's outermost atoms, however deep those lie. Each is within a sphere whose radius is about 0.4 of its atom's shortest bond, so a change in that bond at the face changes the value by that alone.", "The cut breaks 20.7 Ti–O (2.08 to 2.15 Å) bonds per nm², for the two new faces together.", "The slab is bare and stoichiometric. A learned potential (PET-OMat) chose its cut and starting positions, from which r²SCAN+U relaxed it, with its middle held. A reconstruction may have been missed.", "The remaining notes are on the crystal's structure and ground state.", "r²SCAN+U can choose the wrong magnetic order, or give one to a crystal that really has none.", "A U can give moments to a compound with one d electron that really has none, as it does the metal SrVO₃, and VO₂, whose ions really pair."], "caution": "Some of these results are doubtful; see the notes after them.", "structure": {"cell": {"a": 3.062, "b": 3.835, "c": 9.599}, "sites": [["Ti", "4i", 0, 0, 0.147], ["O", "2b", 0, 0.5, 0.5], ["O", "4j", 0.5, 0, 0.3042]], "relaxed_in": "r²SCAN+U (U = 1.4 eV on Ti)", "starting_structure": "a calculated one from the Open Quantum Materials Database", "slab": {"atoms": 120, "thickness_A": 17.5, "surface_cell": {"a": 3.84, "b": 20.15, "gamma": 90.0}}}, "values": {"surface_energy_J_per_m2": 1.29, "ionisation_energy_eV": 2.75, "electron_affinity_eV": 2.03, "gap_at_face_eV": 0.6, "filled_surface_states_above_valence_top_eV": 0.12, "tensile_surface_stress_averaged_over_directions_N_per_m": -0.3, "outer_atoms_move_out_from_slab_middle_A": {"Ti": -0.28}, "moment_within_spheres_of_topmost_atoms_μB": {"Ti": 0.59}, "their_moment_within_spheres_in_the_crystal_μB": {"Ti": 0.64}}, "ground_state": {"method": "r²SCAN+U", "program": "dft", "energy_above_hull_meV_per_atom": 0, "magnetic_order": "antiferromagnetic"}, "notes_on_the_results": {"notes": ["A calculation of the band edges in HSE06 failed.", "In the slab's middle, the orbitals that have a U started from the crystal's own filling. Near its faces they went on from a thinner slab's, which had started from that too. The free atoms were slightly shaken. Some or all of the outer Ti ions ended in another filling than the crystal's. The outer ions' other fillings weren't searched, and one may lie lower."]}, "run_times": {"this_property": ["The learned potential PET-OMat, first guess at the structure, which DFT may not use (20 atoms): 10 s on 4 vCPUs (AMD EPYC).", "The learned potential PET-OMat, screening and relaxations of candidate slabs, 4 runs: from 48 s (at most 96 atoms, 1 face) to 5.5 min (at most 200 atoms, 8 faces) on 16 vCPUs (AMD EPYC), summing to 8.8 min.", "r²SCAN+U relaxation in a fixed cell, 9 runs (spin-polarised): from 72 s (20 atoms, 150 k-points, 5 steps) to 15 min (80 atoms, 12 k-points, cell with vacuum, 11 steps) on 16 vCPUs (AMD EPYC), summing to 68 min.", "r²SCAN+U single point, 12 runs (spin-polarised): from 12 s (20 atoms, 150 k-points) to 9.1 min (160 atoms, 16 k-points, cell with vacuum) on 16 vCPUs (AMD EPYC), summing to 31 min.", "r²SCAN+U single point with band energies, 3 runs (spin-polarised, cell with vacuum): from 5.4 min (100 atoms, 15 k-points, bands at 17 k-points) to 17 min (160 atoms, 16 k-points, bands at 16 k-points) on 16 vCPUs (AMD EPYC), summing to 31 min.", "r²SCAN+U single point with band energies, 2 runs (20 atoms, bands at 1 k-point, spin-polarised): 24 s (54 k-points) and 34 s (96 k-points) on 4 vCPUs (Intel Xeon).", "HSE06 single point with band energies (20 atoms, 54 k-points, bands at 2 k-points, spin-polarised): 47 s on 16 vCPUs (AMD EPYC).", "HSE06 single point, with its SCF unconverged, 4 runs (5 k-points, spin-polarised, cell with vacuum): from 13 min (80 atoms) to 38 min (100 atoms) on 32 vCPUs, summing to 1.9 h.", "HSE06 single point, with its SCF unconverged, 2 runs (60 atoms, 6 k-points, spin-polarised, cell with vacuum): 16 to 29 min each on 16 vCPUs (AMD EPYC).", "Together these used 109 vCPU-hours.", "These runs were for 3 cuts of its faces together."]}}